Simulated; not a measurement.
{"formula": "ThPt2Si2", "space_group": "P4/nmm", "property": "electric field gradients and quadrupole couplings", "method": {"name": "r²SCAN", "program": "dft", "known_error": "In our tests on 74 crystals, 83 quadrupole couplings of various elements lay typically 10% from the measured ones, and within 25% four times in five, though small ones can be far off."}, "notes": ["Spin–orbit coupling is left out, which can move the gradients at and beside Th and Pt. In our tests it moved some heavy elements' by next to nothing, and Bi's in Bi₂Se₃ by over half."], "caution": "Some of these results are doubtful; see the notes after them.", "values": {"sites": null}, "structure": {"origin_choice": 2, "cell": {"a": 4.277, "c": 9.801}, "sites": [["Th", "2c", 0.25, 0.25, 0.2499], ["Pt", "2a", 0.75, 0.25, 0], ["Pt", "2c", 0.25, 0.25, 0.6189], ["Si", "2b", 0.75, 0.25, 0.5], ["Si", "2c", 0.25, 0.25, 0.8684]], "relaxed_in": "r²SCAN", "starting_structure": "a calculated one from the Materials Project"}, "ground_state": {"method": "r²SCAN", "program": "dft", "energy_above_hull_meV_per_atom": 0, "magnetic_order": "none"}, "notes_on_the_results": {"notes": ["The gradients are for atoms at rest. Vzz is the tensor's principal value of largest size, in 10²¹ V/m², and η its asymmetry. A site's number counts its element's sites in the structure's order. None is given as a value, since a gradient at Pt didn't settle.", "At Pt1, Vzz = −20.6 along c and η = 0.", "The gradient at Pt2 didn't settle, since its Vzz of about −0.26 changes by 0.19 on a coarser mesh of k-points.", "By Löwdin's projections, Pt1's d orbitals hold 8.94 electrons, and dxy + dx²−y² − (dxz + dyz)/2 − dz² is +0.06, with z along the axis of Vzz. These counts move charge from anions to cations, so they compare only between sites with like neighbours, and to about 0.03 electron. A positive imbalance makes Vzz more positive, but uneven p orbitals, which aren't counted, often outweigh it.", "Vzz at other sites: Th +7.83, Si1 −2.51, Si2 +0.03.", "At another element's site that isn't called unsure, a coarser mesh of k-points may change the gradient by up to a quarter, or by 0.04 × 10²¹ V/m² where it is small."]}, "run_times": {"this_property": ["r²SCAN single point with electric field gradients (10 atoms, 2,250 k-points, 800 eV cutoff): 29 s on 16 vCPUs (AMD EPYC).", "r²SCAN single point with electric field gradients (10 atoms, 1,024 k-points, 800 eV cutoff): 76 s on 4 vCPUs (AMD EPYC).", "r²SCAN single point (10 atoms, 486 k-points): 24 s on 4 vCPUs (AMD EPYC).", "Together these used 14 vCPU-minutes."]}}